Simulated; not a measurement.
{"fragment": "Si3H8", "formula": "Si3H8", "covered_by": "(Cp)*, 7 in the cell, or 3.9 a nm²", "abbreviations": {"Cp": "cyclopentadienyl, C5H5"}, "face": "C54-TiSi₂(111)", "about": "Part of a network of reactions for the thermal atomic layer deposition of TiSi2 on itself. The slab was cut from the crystal at rev-vdW-DF2's lattice (a = 4.805, b = 8.267, c = 8.541 Å), and is 6.9 Å thick, with its lowest 42% of atoms held and Si outermost. In rev-vdW-DF2 it had the lowest surface energy of 26 endings of 9 low-index faces that aren't polar, each in its smallest cell, at chemical potentials midway between those of the film's equilibria with its two neighbouring solids. In rev-vdW-DF2's tests of this slab with Cl, CO and an adatom, a finer k-mesh than the energies' moved an energy of adsorption by up to 0.01 eV (1.1%), a wider cell (where the site was the same) by 0.006 eV (0.5%), and more held layers by 0.04 eV (3.5%), where the percentages are of those energies' mean size. The film is taken to be this form of the crystal, though it may grow in another, or be amorphous.", "method": "Plane-wave PAW DFT in our DFT code. rev-vdW-DF2 made the structures and vibrations, from starts that learned potentials proposed, and r²SCAN+rVV10, optB88-vdW and RPBE are single points on those structures. optB88-vdW is close kin to rev-vdW-DF2, so their agreement shows little. RPBE has no dispersion, so it binds large fragments too weakly, to the slab and to each other. A star marks what is adsorbed. Energies are electronic, with no zero-point energy unless they say so. PET-MAD ran with D3 dispersion. The slab is Ti32Si64, with its lowest 40 atoms held, in a cell of 1.82 nm² by 27.5 Å, with a dipole correction. Its k-mesh is 2×2 shifted for structures and 2×2 shifted for energies, which are extrapolated from a Gaussian smearing of 0.2 eV. Each energy had a search for lower electronic states. rev-vdW-DF2's also tested for a magnet, and the other methods have spin only where it found one. In a bond or a structure the slab's atoms are marked (s) and the layer's (l), and z is from the slab's highest atom under the layer alone. Atoms count as bonded within 1.22 times the sum of their covalent radii plus 0.1 Å, and hollows of different stacking aren't told apart. Wavenumbers are with the slab held still, so by the reduced mass the stretch of a bond to one of its atoms is too low, by up to about half where that atom is much the lighter. The layer is held still too, so the stretch of a heavy atom's bond to one of its light atoms can be several times too low. The layer's copies are spectators, and whatever the equation names is added to them. Every structure has that same count, which stay whole on the slab but are arranged anew, and its energy is taken against the layer alone, as its own search arranged it, which needn't be the lowest way. What is added can squeeze the spectators into the rest of a small cell, which can cost more than on a wide face at this coverage. Only a metal atom that is added, bare or in a complex, may bond to spectators, and not if one of its ligands is their like. Any other bond to one counts as another species, and so as another step. Whether such a layer would form, or last at a process's temperature, isn't tested here.", "the_layer_alone_in_rev-vdW-DF2": {"copies_by_their_bonds": {"C to 1 Si": 6, "C to 1 Si and 1 Ti; H to 1 Ti": 1}}, "known_errors": ["Against 9 binding energies of H, O and small molecules on Ru, Rh and Ir, derived from measurements, the mean absolute error was 0.33 eV (29% of the mean size) in rev-vdW-DF2, 0.49 (43%) in r²SCAN+rVV10, 0.33 (29%) in optB88-vdW and 0.29 (25%) in RPBE. In rev-vdW-DF2, all of them were too strong. RPBE's error is mostly that of NH₃ and two alkanes, which it binds too weakly or not at all. In rev-vdW-DF2, 7 differences between them of over 0.2 eV (0.61 on average) were 25% off, and 100% had the right sign. So rev-vdW-DF2 missed our pass mark (0.2 eV and 25%, with differences under 50% off and 85% right in sign). Trends between faces are barely tested. No measured case had a halogen, a precursor or a large ligand, or was on Mo or a compound.", "That check is of clean faces. Among spectators only two values were checked, water's binding among O on Ru and CO's barrier to burning among O on Rh (with 0.44 of a layer, against the measured 0.5), and the mean absolute error was 0.18 eV (20% of the mean size) in rev-vdW-DF2, 0.33 (37%) in r²SCAN+rVV10, 0.18 (21%) in optB88-vdW and 0.27 (30%) in RPBE. These are too few for a pass.", "A lower arrangement may exist. A fragment that is no step's reactant has seldom had such a start.", "Of 161 random states and tops on covered faces, a search twice as long from another seed found one lower by over 0.1 eV for 29 (18%), by 1.12 eV at most, and only a higher one for 25. It found one for 1 of the 2 that had none.", "In 14 random cases with no spin in the narrower cells, VASP's r²SCAN+rVV10 gave the saddles' heights over their two ends within 0.008 eV of this program's on average (1.0% of their mean size), and 0.04 eV at worst."], "search": "The learned potential PET-MAD relaxed 56 starts, and then 48 changes to the lowest. The starts brought the free molecule down onto the layer or into a hole in it, or took its poses from the clean face, so a lower form may lie behind a barrier. Some were set aside, as a spectator rose out of contact with the slab (16 starts); one of the slab's atoms left its site (7 starts); it broke up (5 starts); two spectators came within bonding distance (1 start); it bonded to a spectator (1 start). Another learned potential relaxed the lowest again. DFT relaxed 4 of the proposed structures.", "reaction": "Si3H8(g) → Si3H8*", "its_energy_eV": {"covered": {"rev-vdW-DF2": -0.45, "r²SCAN+rVV10": -0.46, "optB88-vdW": -0.63, "RPBE": 0.33, "range": "0.96 eV, 205% of their mean size (0.18 eV without RPBE)", "signs": "differ, but only by RPBE's"}, "clean": {"rev-vdW-DF2": -0.8, "r²SCAN+rVV10": -0.82, "optB88-vdW": -0.7, "RPBE": 0.42}}, "rise_from_the_clean_face_eV": {"rev-vdW-DF2": 0.35, "r²SCAN+rVV10": 0.36, "optB88-vdW": 0.07, "RPBE": -0.09, "range": "0.45 eV, 207% of their mean size (0.29 eV without RPBE)", "signs": "differ, but only by RPBE's"}, "in_rev-vdW-DF2": {"bonded": "it lies clear of the slab", "bonded_on_the_clean_face": "Si to 1 Si and 1 Ti; H to 1 Si and 1 Ti; H to 1 Ti", "bonds_to_the_slab_Å": "none, and the nearest contact is 4.97 Å", "own_bonds_Å": {"Si1–H2": 1.5, "Si1–H3": 1.5, "Si1–H4": 1.5, "Si1–Si5": 2.35, "Si5–H6": 1.5, "Si5–H7": 1.5, "Si5–Si8": 2.35, "Si8–H9": 1.49, "Si8–H10": 1.5, "Si8–H11": 1.49}, "bader_charge_e": -0.0, "bader_charges_e": {"Si1": 1.91, "Si5": 1.28, "Si8": 1.96}, "work_function_eV": {"the_layer_alone": 4.3, "with_it": 4.37}, "wavenumbers_cm-1": "33 43 50 58 68 95 110 119 170 363 379 419 448 457 549 563 670 680 840 858 908 911 916 922 929 2124 2130 2139 2141 2143 2146 2156 2162", "to_the_nearest_spectators_Å": ["H7–H(l) 2.43", "H9–H(l) 2.49", "H11–H(l) 2.76"], "structure_Å": "Si1 0.00 0.00 5.46; H2 -1.40 0.22 4.96; H3 0.95 0.63 4.48; H4 0.15 0.72 6.76; Si5 0.50 -2.28 5.76; H6 0.05 -2.70 7.13; H7 -0.24 -3.12 4.77; Si8 2.82 -2.60 5.54; H9 3.38 -1.55 4.64; H10 3.48 -2.47 6.87; H11 3.13 -3.94 4.96; H(l) -2.41 -3.38 3.70; H(l) 4.87 0.36 4.05; H(l) 2.05 -5.05 2.68"}, "notes": ["Some of the clean face's values are from a cell of another width.", "Si3H8* is bound differently on the clean face (Si to 1 Si and 1 Ti; H to 1 Si and 1 Ti; H to 1 Ti), so the two faces' values are of unlike states."], "doubts": ["Some of these results are doubtful; see the notes after them."], "notes_on_the_results": {"doubts": ["On PET-MAD 17 of 56 starts of Si3H8* broke up, so it may split where it reaches the slab, as most of those starts put it in a ready hole in the layer. Its state is only the lowest that stayed whole.", "In rev-vdW-DF2 2 of 5 starts of Si3H8* on the clean face didn't stay as they were. The lowest of those became SiH3SiHSiH3* + H*, 0.03 eV above the given state, which may be short-lived.", "On PET-MAD 20 of 112 starts of Si3H8* on the clean face broke up, so it may split as it lands. Its state is only the lowest that stayed whole."]}, "run_times": ["a search for a fragment's layers with the learned potential PET-MAD (216 atoms): 9,488 s on 16 vCPUs (AMD EPYC).", "anneals by molecular dynamics, and relaxations with a learned potential, and not DFT (166 atoms): 108 s on one shared H100.", "relaxations with a learned potential, and not DFT, 2 runs (166 to 177 atoms): 3 s each on one shared H100.", "rev-vdW-DF2 relaxation of a slab in our DFT code, 8 runs (166 to 177 atoms): 250 to 634 s each on 16 vCPUs (AMD EPYC, Intel Xeon).", "rev-vdW-DF2 single point on a slab in our DFT code, with a search for lower electronic states, 4 runs (166 to 177 atoms): 188 to 337 s each on 16 vCPUs (AMD EPYC, Intel Xeon).", "a search for a fragment's poses with the learned potential PET-MAD (107 atoms): 1,375 s on 16 vCPUs (AMD EPYC).", "a search for a fragment's poses among spectators with the learned potential PET-MAD (177 atoms): 2,120 s on 16 vCPUs (Intel Xeon).", "r²SCAN+rVV10 single point on a slab in our DFT code, with a search for lower electronic states, 2 runs (166 to 177 atoms): 149 to 461 s each on 16 vCPUs (AMD EPYC, Intel Xeon).", "optB88-vdW single point on a slab in our DFT code, with a search for lower electronic states, 2 runs (166 to 177 atoms): 63 to 116 s each on 16 vCPUs (Intel Xeon).", "RPBE single point on a slab in our DFT code, with a search for lower electronic states, 2 runs (166 to 177 atoms): 42 to 63 s each on 16 vCPUs (AMD EPYC, Intel Xeon).", "rev-vdW-DF2 force constants of an adsorbate by finite differences in our DFT code, 2 runs (177 atoms): 764 to 1,101 s each on 16 vCPUs (AMD EPYC, Intel Xeon)."]}